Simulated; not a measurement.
{"formula": "EuGdV2O8", "space_group": "I-4m2", "property": "relaxed structure and formation energy", "method": {"name": "r²SCAN", "program": "dft", "known_error": "On oxides and halides in our tests, it missed measured formation enthalpies by 0.07 eV per atom and volumes by 1% on average. Its competing phases and elements may have used any of our builds. Put on one zero, their energies agreed within 0.13 meV per atom in nine of ten, but about one magnetic run in fifty ended in another state."}, "notes": ["A learned potential took the relaxation's first steps, and DFT finished it. No distortion of lower symmetry was looked for, except any that an order of spins or orbitals brings, so the crystal may be unstable against one.", "The hull is built from a list of measured and predicted phases of these elements, in the same method. Most of those were relaxed by a learned potential and then loosely by DFT, which in a few left the potential's cell as it was.", "In our tests the cohesive energies of 22 transition metals missed by 0.4 eV per atom on average, and a compound carries its elements' errors in proportion.", "A label such as V1 counts that element's sites, in the structure's order.", "Our list of phases has no other structure of this formula, so none was compared.", "r²SCAN puts Eu's filled 4f levels too high, which narrows the gap of a compound of divalent Eu or closes it, and its volume can be 5% too small. It also binds trivalent Eu too weakly, by about 0.6 eV for each Eu atom beyond its usual error, in our test against measurement.", "Beside the open 4f shell of trivalent Ce, Eu or Yb, the gap in r²SCAN usually opens at the 4f levels, and was 4 to 8 times too narrow in our tests on five oxides.", "r²SCAN can choose the wrong magnetic order, or give one to a crystal that really has none."], "caution": "Some of these results are doubtful; see the notes after them.", "structure": {"cell": {"a": 7.226, "c": 6.356}, "sites": [["Eu", "2a", 0, 0, 0], ["Gd", "2c", 0, 0.5, 0.25], ["V", "2b", 0, 0, 0.5], ["V", "2d", 0, 0.5, 0.75], ["O", "8i", 0.1827, 0, 0.6705], ["O", "8i", 0.3183, 0, 0.078]], "relaxed_in": "r²SCAN", "before_relaxation": {"source": "a guess, made by putting other elements into another crystal's structure, and relaxing or resizing it with learned potentials", "space_group": "I-4m2", "cell": {"a": 7.245, "c": 6.355}, "sites": [["Eu", "2a", 0, 0, 0], ["Gd", "2c", 0, 0.5, 0.25], ["V", "2b", 0, 0, 0.5], ["V", "2d", 0, 0.5, 0.75], ["O", "8i", 0.1834, 0, 0.6712], ["O", "8i", 0.3179, 0, 0.0773]]}}, "values": {"formation_energy_eV_per_atom": -3.113, "energy_above_hull_meV_per_atom": 3, "cohesive_energy_eV_per_atom": 6.3, "band_gap_eV": 0.69, "gap_is_direct": false, "least_direct_gap_eV": 0.71, "density_g_per_cm3": 5.39, "volume_Å3_per_atom": 13.83, "magnetic_order": "ferrimagnetic", "kind_of_order_is_decided_in_this_method": true, "net_moment_μB_per_formula_unit": 0.0, "dimensions_of_bonding": 3, "is_polar": false, "nearest_neighbours_Å": {"V–O": 1.71, "Eu–O": 2.35, "Gd–O": 2.35}, "neighbours": {"Eu": "8 O (4 at 2.35 and 4 at 2.48 Å) [distorted EuO₈ triangular dodecahedron]", "Gd": "8 O (4 at 2.35 and 4 at 2.46 Å) [distorted GdO₈ triangular dodecahedron]", "V1": "4 O at 1.71 Å [VO₄ tetrahedron, angles 101 to 114°]", "V2": "4 O at 1.71 Å [VO₄ tetrahedron, angles 100 to 114°]", "O1": "1 V at 1.71 Å, 1 Gd at 2.35 Å and 1 Eu at 2.48 Å", "O2": "1 V at 1.71 Å, 1 Eu at 2.35 Å and 1 Gd at 2.46 Å"}, "shortest_distances_of_other_pairs_Å": {"Eu–V": 3.18, "Gd–V": 3.18, "Eu–Gd": 3.95, "V–V": 3.95}, "lowest_mixture_of_other_formulas": [{"formula": "Eu3GdV4O16", "space_group": "C222", "share_of_atoms": 0.667, "formation_energy_eV_per_atom": -3.048, "structure_is_by_analogy": true}, {"formula": "GdVO4", "space_group": "I4_1/amd", "share_of_atoms": 0.333, "formation_energy_eV_per_atom": -3.251, "structure_is_from": "the Materials Project"}], "energy_above_that_mixture_meV_per_atom": 3}, "notes_on_the_results": {"notes": ["Through its 8 O, Eu shares edges with 4 Gd and 2 V, and corners with 4 V. Through its 8 O, Gd shares edges with 4 Eu and 2 V, and corners with 4 V. Through its 4 O, V1 shares edges with 2 Eu, and corners with 4 Gd. Through its 4 O, V2 shares edges with 2 Gd, and corners with 4 Eu.", "The formation energy is relative to distorted bcc Eu (antiferromagnetic in r²SCAN), ferromagnetic hcp Gd, bcc V and O₂ molecules.", "The relaxed crystal is itself among the listed phases, one built by analogy with a form of GdYV₂O₈.", "Its Eu has a moment of about 6 μB, which marks it as trivalent, or nearly so. The real trivalent ion has no moment in its ground state, since its orbital moment, which is left out here, cancels its spin. r²SCAN also puts its one empty majority-spin 4f level at or just above the Fermi level, which closes any real gap or makes it far too narrow.", "Its opposed Eu and Gd moments are equal, as in an antiferromagnet, and it counts as ferrimagnetic only because the cell that was calculated lacks the symmetry that relates their sites in the structure that is given.", "In its magnetic order, a distortion shifts atoms by up to 0.02 Å, which is averaged out in the structure that is given. Before that averaging, Eu has 8 O at 2.34 to 2.51 Å.", "The band gap runs from the top of the valence bands in the spin of the positive moments to the bottom of the conduction bands in the other. Its gap is called direct or indirect in the zone of the magnetic cell, which is twice as large as the crystal's primitive cell and folds its bands."]}, "run_times": {"relaxation_and_ground_state": ["The learned potential PET-OMat, first guess at the structure, which DFT may not use (12 atoms): 7 s on 4 vCPUs (AMD EPYC).", "r²SCAN single point, 13 runs (spin-polarised): from 49 s to 4.8 min (both of those: 12 atoms, 5×5×5 k-mesh, light settings) on 4 vCPUs (Intel Xeon), summing to 22 min.", "r²SCAN single point, 8 runs (spin-polarised): from 56 s (12 atoms, 8×8×8 k-mesh) to 11 min (48 atoms, 32 k-points, light settings) on 16 vCPUs (Intel Xeon), summing to 34 min.", "r²SCAN relaxation, 3 runs (spin-polarised): from 2.1 min (12 atoms, 6×6×6 k-mesh, 6 steps) to 8.9 min (24 atoms, 63 k-points, 7 steps) on 16 vCPUs, summing to 17 min.", "r²SCAN relaxation (24 atoms, 108 k-points, spin-polarised, 2 steps): 4.8 min on 32 vCPUs (Intel Xeon).", "r²SCAN single point (24 atoms, 64 k-points, spin-polarised, light settings): 13 s on 16 vCPUs (Intel Xeon).", "r²SCAN single point with band energies, 2 runs (24 atoms, 108 k-points, spin-polarised): 74 s (bands at 67 k-points) and 2.7 min (bands at 133 k-points) on 16 vCPUs (Intel Xeon).", "Together these used 19 vCPU-hours."]}}